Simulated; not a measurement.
{"material": "amorphous Si₅₉La₂₇Al₁₄ oxynitride with 18% N", "family": "silicate glasses and oxynitrides", "design": {"base": "Si", "second": "Al", "second_percent": 14, "third": "La", "third_percent": 27, "fourth": null, "fourth_percent": 0, "nitrogen": 18}, "nominal_atomic_percent": {"Al": 5.29, "La": 10.2, "N": 11.2, "O": 51.02, "Si": 22.29}, "method": "One cell of this glass, which learned potentials quenched from the melt and DFT then relaxed. One cell's values scatter about the glass's. Springs kept the hot anions from pairing. So fast a quench leaves more disorder than a real glass has, and the composition may really crystallise or unmix. VASP then calculated the cells in r²SCAN+rVV10 at one k-point, without spin. A cell counts as relaxed if no force is over 0.15 eV/Å. A learned potential proposes how the ions follow a strain or a field, and directions in which it slides are pinned. That can leave one cell's modulus a fifth too high. The moduli are Voigt's averages, an upper bound. Neighbours are counted within 1.32 times the cation's usual distance to its three nearest anions, and their means are over the cations. The mean bond length averages each kind of bond's median. The formation energy is from the elements' crystals and molecules, whose runs had their own cutoff and k-meshes, with no correction. The electrons' responses are plain r²SCAN's. The spectrum is of independent electrons on a finer mesh, with the empty bands raised by HSE06's shift. Tauc's line is fitted where α is 30,000 to 200,000 per cm, and no gap is given where it ends well below the cells' lowest transitions. The index is at 633 nm, from ε∞ in a finite field, with that spectrum's dispersion.", "check_against_measurements": {"summary": "Against measurements on dense films and bulk glasses of oxides and oxynitrides, this method's mean error, and its root-mean-square error in a change, were: density 1% low and 5% (45 cases); Young's modulus 18% low and 21% (29 cases); index 1% high and 3% (34 cases); dielectric constant κ 3% low and 37% (76 cases); Tauc gap 13% low and 23% (31 cases, and 1 with no value). Over amorphous materials of all sorts, they were 1% high and 2% for 50 bond lengths, and 1% high and 13% for 53 coordination numbers. No formation energy or thermal conductivity was compared.", "properties": {"density": {"bar": "met", "least_change_taken_as_resolved": "12%"}, "Young's modulus": {"bar": "missed, with an error in a change of 21% (23% among films), against a bar of 11% and 64% for predicting no change", "least_change_taken_as_resolved": "26%"}, "refractive index": {"bar": "missed, with an error in a change of 4.1% among films, against a bar of 3.5% and 19% for predicting no change", "least_change_taken_as_resolved": "7%"}, "dielectric constant κ": {"bar": "missed, with an error in a change of 37% (45% among films), against a bar of 15% and 90% for predicting no change", "least_change_taken_as_resolved": "45%"}, "Tauc gap": {"bar": "missed, with an error in a change of 23%, against a bar of 9% and 39% for predicting no change", "least_change_taken_as_resolved": "26%"}, "mean bond length": {"bar": "missed, with an error in a change of 2.7% among films, against a bar of 2% and 22% for predicting no change", "least_change_taken_as_resolved": "4%"}, "mean coordination number": {"bar": "missed, with an error in a change of 13% (15% among films), against a bar of 10% and 69% for predicting no change", "least_change_taken_as_resolved": "17%"}}}, "atoms_in_the_cell": {"Al": 5, "La": 10, "N": 11, "O": 50, "Si": 22}, "density_g_per_cm3": 3.817, "youngs_modulus_gpa": 75.742, "mean_coordination": 4.784, "mean_bond_length_angstrom": 2.0, "formation_energy_ev_per_atom": -2.863, "static_dielectric_constant": 10.584, "refractive_index": 1.772, "tauc_gap_ev": 5.411, "bulk_modulus_gpa": 62.303, "shear_modulus_gpa": 29.19, "electronic_dielectric_constant": 3.081, "hse06_gap_between_levels_at_gamma_ev": 4.414, "failures": [], "structure_from_the_learned_potential": {"cubic_cell_side_angstrom": 11.089, "positions_angstrom": {"Al": [[6.737, 3.319, 8.452], [10.08, 8.369, 0.431], [0.859, 2.224, 9.525], [4.497, 11.024, 10.523], [10.312, 5.232, 1.372]], "La": [[7.211, 8.855, 8.789], [3.497, 1.77, 2.121], [1.514, 9.77, 9.497], [4.747, 3.213, 6.045], [3.184, 6.67, 4.325], [11.046, 0.579, 4.21], [5.051, 10.149, 5.349], [6.699, 5.869, 0.676], [8.249, 5.866, 6.731], [8.142, 2.749, 3.498]], "N": [[8.54, 0.036, 10.71], [7.406, 7.13, 2.718], [10.161, 0.824, 1.902], [8.397, 0.651, 8.343], [1.775, 11.06, 1.479], [2.477, 2.247, 8.567], [9.001, 9.308, 1.578], [0.132, 0.521, 9.321], [1.121, 2.253, 2.8], [0.02, 3.828, 9.057], [0.743, 6.888, 4.788]], "O": [[7.595, 0.629, 2.121], [6.066, 10.821, 9.711], [1.122, 5.1, 6.808], [1.81, 10.924, 7.17], [6.951, 2.357, 6.9], [4.061, 1.018, 6.55], [3.75, 9.355, 10.795], [9.751, 8.306, 9.826], [6.838, 2.301, 9.929], [5.308, 8.008, 1.405], [9.502, 8.183, 4.102], [9.997, 4.042, 2.722], [2.809, 8.469, 2.018], [1.117, 4.335, 4.371], [4.052, 1.716, 10.77], [2.156, 11.075, 4.62], [6.426, 3.636, 2.065], [9.337, 4.833, 11.069], [0.571, 9.15, 3.126], [5.105, 11.088, 1.203], [1.108, 2.262, 0.191], [6.068, 7.434, 7.135], [6.412, 9.659, 3.109], [0.926, 4.957, 1.732], [9.49, 2.333, 10.241], [9.862, 4.975, 5.478], [3.587, 10.923, 8.923], [4.927, 3.106, 8.524], [0.692, 8.75, 0.532], [4.989, 5.756, 2.711], [0.298, 9.518, 5.542], [3.464, 6.739, 0.07], [6.211, 4.875, 7.454], [5.411, 0.89, 3.617], [6.499, 4.167, 4.548], [4.146, 5.669, 6.185], [1.744, 5.957, 9.257], [3.469, 4.24, 10.366], [8.968, 8.046, 7.38], [10.356, 6.176, 8.297], [4.139, 3.517, 3.674], [8.903, 1.287, 5.445], [5.043, 7.989, 4.19], [9.835, 6.953, 1.596], [0.586, 8.406, 7.999], [6.994, 7.133, 10.101], [6.939, 10.761, 6.394], [8.317, 4.214, 8.7], [4.325, 6.226, 8.792], [2.985, 8.841, 5.795]], "Si": [[0.641, 1.289, 1.394], [1.476, 9.456, 1.804], [1.884, 10.001, 5.807], [8.838, 7.963, 2.615], [5.137, 6.136, 7.387], [9.546, 3.863, 9.738], [8.886, 10.991, 1.288], [3.83, 8.165, 0.763], [7.872, 0.973, 6.719], [6.019, 8.04, 2.911], [3.75, 2.805, 9.581], [7.294, 0.788, 9.747], [10.258, 7.823, 8.336], [9.638, 0.814, 9.568], [0.609, 5.204, 8.343], [0.331, 5.372, 5.385], [6.113, 0.017, 2.443], [3.219, 5.771, 9.875], [5.498, 4.326, 3.229], [0.009, 8.301, 4.442], [3.015, 0.827, 7.769], [0.61, 3.843, 2.891]]}}, "structure_relaxed_by_dft": {"cubic_cell_side_angstrom": 11.044, "positions_angstrom": {"Al": [[6.703, 3.325, 8.432], [10.057, 8.353, 0.387], [0.856, 2.198, 9.482], [4.46, 10.932, 10.485], [10.325, 5.249, 1.335]], "La": [[7.264, 8.949, 8.616], [3.537, 1.752, 2.122], [1.494, 9.672, 9.444], [4.721, 3.212, 6.036], [3.081, 6.634, 4.451], [11.008, 0.618, 4.236], [5.022, 10.03, 5.307], [6.854, 5.856, 0.474], [8.206, 5.844, 6.67], [8.14, 2.768, 3.434]], "N": [[8.485, 0.072, 10.695], [7.398, 6.997, 2.645], [10.103, 0.857, 1.93], [8.349, 0.654, 8.328], [1.773, 11.032, 1.477], [2.467, 2.236, 8.526], [8.957, 9.269, 1.53], [0.13, 0.499, 9.304], [1.162, 2.258, 2.783], [0.027, 3.788, 8.957], [0.627, 6.875, 4.761]], "O": [[7.536, 0.556, 2.188], [6.023, 10.793, 9.653], [1.117, 5.066, 6.719], [1.771, 10.895, 7.143], [6.889, 2.346, 6.891], [4.05, 1.019, 6.527], [3.698, 9.276, 10.751], [9.856, 8.364, 9.705], [6.801, 2.331, 9.922], [5.266, 7.878, 1.353], [9.373, 8.204, 4.072], [10.005, 4.041, 2.665], [2.812, 8.467, 2.086], [1.157, 4.372, 4.309], [4.036, 1.68, 10.731], [2.152, 10.984, 4.606], [6.439, 3.746, 2.053], [9.349, 4.85, 10.986], [0.523, 9.144, 3.122], [5.081, 10.99, 1.186], [1.094, 2.271, 0.185], [5.987, 7.467, 7.149], [6.308, 9.44, 3.077], [0.985, 4.964, 1.676], [9.466, 2.34, 10.22], [9.788, 4.842, 5.435], [3.547, 10.85, 8.89], [4.899, 3.141, 8.519], [0.719, 8.712, 0.546], [5.062, 5.924, 2.84], [0.227, 9.51, 5.528], [3.268, 6.695, 0.147], [6.203, 4.896, 7.467], [5.338, 0.775, 3.607], [6.535, 4.21, 4.566], [4.071, 5.636, 6.304], [1.761, 5.916, 9.156], [3.404, 4.193, 10.377], [8.994, 8.033, 7.255], [10.321, 6.149, 8.229], [4.175, 3.616, 3.634], [8.831, 1.286, 5.421], [4.998, 7.88, 4.28], [9.806, 6.941, 1.55], [0.675, 8.332, 7.848], [7.188, 7.169, 9.937], [6.901, 10.683, 6.409], [8.283, 4.203, 8.667], [4.385, 6.208, 8.92], [2.919, 8.76, 5.811]], "Si": [[0.643, 1.295, 1.395], [1.473, 9.435, 1.826], [1.83, 9.934, 5.809], [8.758, 7.935, 2.565], [5.109, 6.142, 7.455], [9.535, 3.852, 9.672], [8.837, 10.952, 1.315], [3.772, 8.1, 0.792], [7.812, 0.969, 6.702], [5.886, 7.69, 2.915], [3.718, 2.785, 9.56], [7.241, 0.812, 9.741], [10.28, 7.799, 8.218], [9.594, 0.814, 9.55], [0.619, 5.169, 8.257], [0.278, 5.336, 5.323], [6.063, 10.907, 2.452], [3.177, 5.73, 9.898], [5.549, 4.432, 3.249], [10.964, 8.302, 4.418], [2.996, 0.817, 7.739], [0.667, 3.849, 2.834]]}}, "run_times": ["melt and quench on the learned potential PET-MAD-S 1.6 (with VASP's single points, to correct its pressure), 6 runs (98 to 103 atoms): 5,913 to 7,333 s each on 4 vCPUs (AMD EPYC).", "r²SCAN+rVV10 relaxation in VASP, 6 runs (98 to 103 atoms): 288 to 1,149 s each on 16 vCPUs (AMD EPYC).", "r²SCAN response to a field in VASP, 4 runs (98 atoms): 1,122 to 1,870 s each on 16 vCPUs (AMD EPYC, Intel Xeon).", "r²SCAN+rVV10 force constants in VASP, 4 runs (98 atoms): 475 to 1,328 s each on 16 vCPUs (AMD EPYC).", "r²SCAN+rVV10 elastic constants in VASP, 6 runs (98 to 103 atoms): 839 to 1,720 s each on 16 vCPUs (AMD EPYC, Intel Xeon).", "HSE06 levels in VASP, 4 runs (98 atoms): 164 to 335 s each on 16 vCPUs (AMD EPYC).", "r²SCAN optical spectrum in VASP, 4 runs (98 atoms): 701 to 1,345 s each on 16 vCPUs (AMD EPYC)."]}